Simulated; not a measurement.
{"formula": "Ni3Sb", "space_group": "Pmmn", "property": "plasma frequency and Fermi velocity", "method": {"name": "r²SCAN", "program": "The DFT code and BoltzTraP2 26.3.1", "known_error": "In our tests on 28 metals, its plasma frequencies missed the measured ones by 13% in the median and were mostly too high, most of all in the magnets Fe and FeSn, at 1.7 and 2.6 times the measured."}, "notes": ["BoltzTraP2 interpolated the bands from 888 irreducible k-points. The sums over the Fermi surface are at 300 K, without spin–orbit coupling. The plasma frequency is Drude's, unscreened. All electrons are taken to have one mean free path λ, which isn't calculated. Correlations that make electrons heavier are left out.", "The remaining notes are on the crystal's structure and ground state.", "A real form can lie above another if it is made at high pressure or temperature. DFT can also misrank two forms, as r²SCAN puts rutile above anatase, and hcp Co above bcc."], "caution": "The crystal's structure or ground state is in some doubt; see the notes after the results.", "values": {"plasma_frequency_eV": 4.99, "rms_fermi_velocity_1e5_m_per_s": 4.12, "resistivity_times_mean_free_path_1e-16_ohm_m2": 8.77, "lowest_plasma_frequency_eV": 4.18, "highest_plasma_frequency_eV": 5.79, "resistivity_times_mean_free_path_along_best_axis_1e-16_ohm_m2": 6.76, "resistivity_times_mean_free_path_along_worst_axis_1e-16_ohm_m2": 12.0}, "structure": {"origin_choice": 2, "cell": {"a": 4.244, "b": 5.274, "c": 4.479}, "sites": [["Ni", "2a", 0.25, 0.25, 0.1844], ["Ni", "4e", 0.25, 0.0005, 0.6727], ["Sb", "2b", 0.25, 0.75, 0.1787]], "relaxed_in": "r²SCAN", "starting_structure": "a measured one from the Crystallography Open Database"}, "ground_state": {"method": "r²SCAN", "program": "dft", "energy_above_hull_meV_per_atom": 27, "magnetic_order": "none"}, "notes_on_the_results": {"notes": ["The plasma frequency is 5.79 eV along a, 4.88 along c and 4.18 along b, with a root mean square of 4.99.", "The resistivity times λ is 6.76 × 10⁻¹⁶ Ω m² along a, 9.02 along c and 12.0 along b, with a harmonic mean of 8.77.", "The remaining notes are on the crystal's structure and ground state.", "Another structure of this formula, one built by analogy with a form of Pt₃Sb, in space group I4/mmm, lies 7 meV per atom below the crystal."]}, "run_times": {"this_property": ["r²SCAN single point with band energies (8 atoms, 480 k-points, bands at 140 k-points): 24 s on 4 vCPUs (AMD EPYC).", "r²SCAN single point with band energies, 4 runs (8 atoms, 480 k-points): from 9 s (bands at 320 k-points) to 21 s (bands at 888 k-points) on 16 vCPUs (AMD EPYC), summing to 51 s.", "BoltzTraP2, band interpolation and Boltzmann transport, 3 runs (8 atoms, 8 bands): from 6 s (140 irreducible k-points) to 10 s (888 irreducible k-points) on 4 vCPUs (AMD EPYC), summing to 22 s.", "Together these used 17 vCPU-minutes."]}}